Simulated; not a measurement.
{"formula": "RuSbO4", "space_group": "P2_1/c", "property": "Bader charges", "method": {"name": "r²SCAN, with Bader's analysis of the density", "program": "our DFT code", "known_error": "In our tests on over 100 crystals, our DFT code's and VASP's mean charges of an element differed by 0.01 e in the median, and by about 0.3 e at most, in perchlorates, where our DFT code's match a calculation with all the electrons."}, "notes": ["Sites are numbered by element in the order of the structure's list, and are given only where an element's atoms differ by 0.05 e or more.", "A Bader charge is not an oxidation state: in a salt it's usually smaller, and in an alloy it also counts how the atoms share the space.", "Our own script averages the atoms' charges, and gives any maximum of the density on a bond between two like atoms of a non-metal or metalloid to those atoms.", "The values leave out spin–orbit coupling.", "The remaining notes are on the crystal's structure and ground state.", "The magnetic orders were compared without spin–orbit coupling, which is strong on Ru, and can change which is lowest.", "r²SCAN can choose the wrong magnetic order, or give one to a crystal that really has none."], "caution": "The crystal's structure or ground state is in some doubt; see the notes after the results.", "structure": {"cell": {"a": 5.576, "b": 4.647, "c": 5.612, "beta": 111.58}, "sites": [["Ru", "2a", 0, 0, 0], ["Sb", "2d", 0.5, 0, 0.5], ["O", "4e", 0.156, 0.1913, 0.3517], ["O", "4e", 0.3519, 0.6979, 0.6616]], "relaxed_in": "r²SCAN", "starting_structure": "a calculated one from the Alexandria database"}, "values": {"mean_charges_e": {"Ru": 1.64, "Sb": 3.02, "O": -1.17}, "charges_of_unlike_sites_e": {"O1": -1.11, "O2": -1.22}, "mean_basin_volumes_Å3": {"Ru": 11.9, "Sb": 9.3, "O": 11.6}}, "ground_state": {"method": "r²SCAN", "program": "our DFT code", "energy_above_hull_meV_per_atom": 0, "magnetic_order": "antiferromagnetic"}, "notes_on_the_results": {"notes": ["The remaining notes are on the crystal's structure and ground state.", "Without a U, the gap in r²SCAN of a compound with moments on an open d shell can be several times too narrow."]}, "run_times": {"this_property": ["Our DFT code, r²SCAN single point with Bader charges (24 atoms, 144 k-points, spin-polarised): 55 s on 16 vCPUs (AMD EPYC)."]}}